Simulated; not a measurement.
{"material": "amorphous Ti₅₁Ta₂₄Te₂₅ oxide", "nominal_atomic_percent": {"O": 67.95, "Ta": 7.69, "Te": 8.01, "Ti": 16.35}, "how_its_cells_were_made": "The learned potential PET-MAD-S 1.6 cooled 6 melts of about 102 atoms (starting temperature 3000 to 4100 K) at 66 to 90 K/ps, with its pressure corrected to DFT's, to 45% of their starting temperature, and then to 300 K in a few ps. VASP, in r²SCAN+rVV10 without spin, then relaxed each glass's atoms and volume at 0 K. Springs kept the hot anions from pairing. So fast a quench leaves more disorder than a real glass has, and the composition may really crystallise or unmix.", "cell": "Number 5 of 6. One cell's values scatter about the glass's.", "atoms_in_the_cell": {"O": 70, "Ta": 8, "Te": 8, "Ti": 17}, "structure": {"method": "A learned potential's quench, last relaxed in r²SCAN+rVV10 by our DFT code.", "cubic_cell_side_angstrom": 10.866, "positions_angstrom": {"O": [[5.94, 1.14, 7.88], [1.81, 3.99, 6.25], [7.74, 7.77, 2.53], [5.49, 7.01, 7.43], [5.75, 10.34, 2.06], [7.35, 1.52, 1.51], [7.87, 3.1, 7.15], [4.91, 7.74, 1.61], [8.47, 1.19, 3.83], [7.74, 8.14, 8.34], [10.07, 9.93, 5.07], [6.94, 4.23, 0.65], [5.33, 6.1, 10.5], [2.3, 7.47, 1.9], [5.18, 3.83, 8.18], [8.42, 10.11, 1.72], [0.96, 3.17, 9.78], [9.57, 3.75, 4.28], [6.6, 10.74, 10.33], [2.88, 7.0, 10.19], [7.09, 9.81, 4.23], [9.68, 5.99, 8.76], [1.58, 9.76, 0.18], [7.64, 5.62, 6.25], [8.81, 6.43, 0.32], [1.03, 8.27, 3.73], [10.56, 8.25, 1.38], [6.93, 8.23, 10.86], [0.35, 1.71, 4.78], [1.12, 4.08, 3.62], [10.59, 2.46, 7.26], [0.9, 6.3, 5.16], [2.43, 5.12, 1.81], [3.16, 1.6, 9.88], [0.09, 10.71, 2.5], [6.96, 5.35, 8.74], [9.21, 3.64, 9.37], [7.95, 10.26, 6.73], [5.4, 9.54, 6.39], [4.75, 0.43, 4.16], [5.61, 2.41, 10.31], [10.41, 8.93, 7.72], [10.25, 4.07, 1.19], [8.81, 0.8, 8.55], [5.49, 4.63, 5.14], [3.06, 10.46, 5.66], [10.32, 6.06, 3.13], [7.53, 5.4, 3.48], [6.04, 2.7, 3.16], [1.5, 6.27, 7.93], [6.44, 1.22, 5.46], [3.19, 7.75, 6.35], [2.64, 10.31, 2.7], [9.77, 1.42, 0.04], [9.12, 9.56, 10.28], [2.38, 8.94, 8.53], [0.83, 0.59, 8.97], [3.93, 10.75, 8.12], [1.82, 2.43, 1.51], [5.81, 7.51, 4.45], [5.01, 8.51, 9.27], [3.87, 2.28, 6.3], [0.69, 5.76, 10.57], [9.98, 4.87, 6.35], [3.8, 4.32, 10.69], [3.82, 5.16, 6.89], [9.44, 7.44, 5.27], [4.98, 5.33, 2.44], [4.11, 10.4, 10.72], [3.09, 5.8, 4.3]], "Ta": [[10.36, 2.04, 9.13], [8.9, 9.61, 8.36], [1.36, 6.19, 3.17], [3.66, 6.3, 0.89], [2.38, 10.57, 9.57], [8.74, 8.23, 1.0], [9.07, 5.55, 4.61], [6.66, 0.63, 3.39]], "Te": [[4.21, 4.25, 3.85], [1.11, 7.27, 9.46], [7.56, 3.37, 2.17], [0.21, 8.38, 5.55], [0.19, 2.93, 2.43], [3.7, 9.66, 4.05], [3.22, 3.48, 7.58], [7.03, 8.7, 5.73]], "Ti": [[8.73, 4.82, 7.75], [2.45, 3.03, 10.79], [6.25, 6.83, 2.92], [8.33, 0.33, 0.31], [6.37, 7.24, 9.29], [4.11, 8.74, 7.66], [5.17, 0.85, 9.61], [5.7, 4.27, 10.02], [5.49, 9.38, 0.56], [1.14, 9.31, 1.95], [9.85, 5.14, 10.47], [4.71, 0.62, 6.24], [10.15, 0.47, 3.97], [0.13, 3.32, 5.7], [7.51, 1.4, 7.02], [2.36, 6.17, 6.27], [5.88, 5.29, 6.94]]}}, "density": {"method": "The volume that VASP's r²SCAN+rVV10 gave after the learned potential's quench.", "known_error": "It was 4% from the measured density (root mean square) in 45 oxide glasses and dense films.", "g_per_cm3": 5.7}, "thermal_conductivity": {"method": "Calculated by the harmonic theory of Allen and Feldman, in r²SCAN+rVV10 without spin, by our plane-wave PAW DFT code. That relaxed the cell's atoms again at its volume, to 0.003 eV/Å, and found its force constants by perturbation theory, at 500 eV and Γ. They were interpolated to 4×4×4 wavevectors, with the long-ranged forces of the Born charges. A mode's diffusivity sums its couplings to the others by the heat flux, and we gave that sum's delta function a Gaussian's standard deviation of 1.1 meV, which is four spacings of the lower half of the modes. The modes have Bose–Einstein statistics, and the structure is frozen at every temperature. Anharmonicity, the long free paths of sound waves, any electrons' heat and a film's interfaces are left out.", "known_error": "It usually reads low, and it failed its check on films. For about 55 bulk oxide glasses at room temperature, it gave a median 0.8 of the measured value, and 0.65 to 1.1 for eight in ten. About a quarter of those were measured as diffusivities, which we multiplied by our own heat capacities. For 19 oxide and nitride films the median was 0.8 too, but that range was 0.5 to 1.6, and it predicted the changes between one laboratory's films no better than assuming none. In–Zn and In–Ga–Zn oxides read 0.45 to 0.75, and no oxide of Hf or Zr could be checked. Other temperatures are nearly unchecked, and the cold values can be much lower still, as Si₃N₄'s was at 100 K.", "at_300_k_w_per_m_k": 0.851, "along_x_y_and_z_at_300_k_w_per_m_k": [0.844, 0.862, 0.847], "by_temperature_w_per_m_k": {"100 K": 0.396, "150 K": 0.567, "200 K": 0.693, "250 K": 0.784, "300 K": 0.851, "400 K": 0.937, "500 K": 0.986, "600 K": 1.02}}, "dielectric_response": {"method": "Perturbation theory in r²SCAN+rVV10 by our DFT code, on a shifted 2×2×2 mesh, with the ions' part from the harmonic modes at Γ. One soft mode can dominate that part in a cell.", "known_error": "These weren't themselves checked against measurements. In 356 oxide cells both constants were a median 2% above those of a method in VASP, whose static constant erred by about 25% against measured oxides. That one was 1.6 to 1.8 times too high for five of nine films with much La or Zr, and only 0.4 to 0.6 of the four highest measured constants, those of Nb₂O₅, SrTa₂O₆, LaLuO₃ and a bismuth borate.", "electronic_dielectric_constant": 5.3, "static_dielectric_constant": 25.9, "mean_born_charges_e": {"O": -2.6, "Ta": 6.7, "Te": 4.75, "Ti": 5.31}}, "run_times": ["r²SCAN+rVV10 relaxation, perturbation theory with a field and Allen–Feldman sums in our DFT code (103 atoms): 675 s on 16 vCPUs (AMD EPYC)."]}